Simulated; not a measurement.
{"formula": "ScGe2", "space_group": "Cmcm", "property": "phonon spectrum", "method": {"name": "harmonic phonons by finite displacements in r²SCAN", "program": "The DFT code for the forces and phonopy 4.13 for the interpolation, with our own scripts for the force constants and sums", "known_error": "In our tests on crystals that r²SCAN makes metals without moments, the entropy at 298 K was typically 2% from the measured one and at worst 13% too low (13 crystals), the highest optical frequency at Γ, without any longitudinal shift, typically 4% and at worst 14% (14), and the zone's boundary wasn't tested."}, "notes": ["The force constants are from frozen waves at 6 distinct wavevectors, on a superlattice that is at least 7 Å across.", "The electrons are smeared by 0.15 eV, which weakens any anomaly that comes from the Fermi surface.", "On a superlattice under 10 Å across the displacements may be off by 5% or more, since it has few of the long waves on which they rest.", "The sums over the modes are given whether or not the crystal survives to each temperature, and leave out anharmonicity, thermal expansion and the electrons' part.", "The k-points can move a metal's low modes far: in our tests a denser mesh raised one by half in one metal, and made a large imaginary one real in another.", "An instability that the Fermi surface causes between the calculated wavevectors could be missed, as could a weak one to a uniform strain.", "The Debye temperature is that of a Debye spectrum with the same mean frequency, and can lie far from the usual one, which rests on the sound waves.", "The dispersion's lines are in the reciprocal axes of the conventional cell, and run from Γ up to the wave that doubles the primitive cell. A point with * is interpolated, which is least sure for the lowest branches, and can make a real mode imaginary. On a superlattice under 10 Å across, a low mode with * can be off by half or more, as one was in our test of HfVGe.", "Wavevectors q are in the reciprocal axes of the conventional cell. After ≡ comes the shortest equivalent one."], "structure": {"cell": {"a": 3.862, "b": 15.096, "c": 3.786}, "sites": [["Sc", "4c", 0, 0.103, 0.25], ["Ge", "4c", 0, 0.4444, 0.25], ["Ge", "4c", 0, 0.7482, 0.25]], "relaxed_in": "r²SCAN", "starting_structure": "a calculated one from the Materials Project"}, "values": {"has_imaginary_modes": false, "highest_frequency_cm-1": 275, "optical_frequencies_at_gamma_cm-1": [87, 88, 108, 113, 115, 143, 153, 174, 182, 213, 231, 235, 241, 269, 270], "frequencies_at_zone_boundary_cm-1": {"q = (1, 0, 0) ≡ (0, 1, 0)": [62, 64, 69, 69, 80, 90, 109, 114, 143, 158, 165, 188, 202, 230, 235, 242, 268, 275], "q = (1/2, 1/2, 0)": [63, 110, 120, 135, 136, 142, 148, 151, 164, 176, 190, 209, 212, 221, 229, 231, 234, 235], "q = (1/2, 1/2, 1/2)": [85, 85, 89, 89, 116, 116, 129, 129, 144, 144, 168, 168, 210, 210, 245, 245, 267, 267], "q = (1, 0, 1/2) ≡ (0, 1, 1/2)": [92, 92, 120, 120, 139, 139, 156, 156, 157, 157, 196, 196, 218, 218, 233, 233, 237, 237], "q = (0, 0, 1/2)": [93, 93, 117, 117, 137, 137, 156, 156, 159, 159, 204, 204, 218, 218, 234, 234, 238, 238]}, "dispersion_cm-1": {"(ζ, 0, 0)": {"ζ = 0": [0, 0, 0, 87, 88, 108, 113, 115, 143, 153, 174, 182, 213, 231, 235, 241, 269, 270], "ζ = 1/4*": [58, 80, 104, 107, 114, 116, 116, 150, 152, 155, 184, 195, 211, 221, 225, 241, 257, 260], "ζ = 1/2*": [64, 111, 120, 135, 136, 142, 148, 152, 164, 176, 190, 209, 212, 221, 228, 231, 234, 235], "ζ = 3/4*": [63, 79, 96, 105, 115, 115, 132, 146, 154, 156, 188, 189, 205, 224, 231, 232, 259, 261], "ζ = 1": [62, 64, 69, 69, 80, 90, 109, 114, 143, 158, 165, 188, 202, 230, 235, 242, 268, 275]}, "(0, ζ, 0)": {"ζ = 0": [0, 0, 0, 87, 88, 108, 113, 115, 143, 153, 174, 182, 213, 231, 235, 241, 269, 270], "ζ = 1/4*": [18, 19, 24, 86, 87, 108, 112, 115, 143, 153, 173, 182, 211, 232, 236, 239, 270, 270], "ζ = 1/2*": [36, 37, 47, 83, 83, 106, 110, 114, 143, 155, 170, 184, 207, 234, 235, 238, 269, 272], "ζ = 3/4*": [52, 53, 67, 76, 77, 99, 109, 114, 143, 157, 167, 187, 203, 231, 235, 241, 268, 274], "ζ = 1": [62, 64, 69, 69, 80, 90, 109, 114, 143, 158, 165, 188, 202, 230, 235, 242, 268, 275]}, "(0, 0, ζ)": {"ζ = 0": [0, 0, 0, 87, 88, 108, 113, 115, 143, 153, 174, 182, 213, 231, 235, 241, 269, 270], "ζ = 1/8*": [33, 44, 61, 98, 99, 106, 111, 123, 145, 156, 176, 180, 213, 227, 237, 240, 267, 268], "ζ = 1/4*": [57, 84, 100, 108, 119, 119, 123, 140, 148, 162, 165, 193, 212, 223, 236, 236, 260, 262], "ζ = 3/8*": [72, 108, 116, 117, 121, 141, 143, 146, 156, 165, 180, 207, 211, 222, 231, 233, 249, 249], "ζ = 1/2": [93, 93, 117, 117, 137, 137, 156, 156, 159, 159, 204, 204, 218, 218, 234, 234, 238, 238]}}, "density_of_states": {"bin_width_cm-1": 20, "percent_of_modes": [0, 0, 1, 5, 7, 15, 12, 14, 5, 6, 11, 12, 6, 6]}, "mean_frequency_cm-1": 165, "mean_frequency_by_element_cm-1": {"Sc": 208, "Ge": 144}, "debye_temperature_of_the_mean_frequency_K": 317, "widest_gap_cm-1": 0, "zero_point_energy_meV_per_atom": 30.8, "vibrational_free_energy_meV_per_atom": {"50 K": 30, "100 K": 27, "200 K": 9, "298 K": -21, "600 K": -153, "1000 K": -389}, "vibrational_entropy_J_per_K_mol_atoms": {"50 K": 2.7, "100 K": 10.6, "200 K": 24.0, "298 K": 33.1, "600 K": 50.0, "1000 K": 62.6}, "isochoric_heat_capacity_J_per_K_mol_atoms": {"50 K": 6.7, "100 K": 15.9, "200 K": 22.0, "298 K": 23.5, "600 K": 24.6, "1000 K": 24.8}, "isochoric_specific_heat_at_298_K_J_per_g_K": 0.371, "mean_on_site_force_constant_N_per_m": {"Sc": 121, "Ge": 100}, "rms_displacement_along_one_axis_at_298_K_Å": {"Sc": 0.076, "Ge": 0.087}, "rms_displacement_along_one_axis_at_0_K_Å": {"Sc": 0.044, "Ge": 0.043}, "rms_displacement_by_axis_at_298_K_Å": {"Sc": {"a": 0.073, "b": 0.078, "c": 0.076}, "Ge": {"a": 0.081, "b": 0.1, "c": 0.078}}}, "ground_state": {"method": "r²SCAN", "program": "dft", "energy_above_hull_meV_per_atom": 21, "magnetic_order": "none"}, "notes_on_the_results": {"notes": ["The zone's boundary is listed only where a wave doubles the cell. The softest mode there has 95% of its kinetic energy on Ge, and moves the atoms mostly along a. Ge moves furthest.", "The spectrum has no gap wider than 6 cm⁻¹.", "The remaining notes are on the crystal's structure and ground state.", "An estimate puts this formula's other structure higher. It rests on a stored DFT result in the DFT code's r²SCAN."]}, "run_times": {"this_property": ["r²SCAN single point (6 atoms, 800 k-points): 18 s on 4 vCPUs (Intel Xeon).", "r²SCAN single point, 26 runs: from 20 s (6 atoms, 800 k-points) to 58 s (12 atoms, 400 k-points) on 16 vCPUs, summing to 17 min.", "phonopy, phonon spectrum and thermal properties from given force constants (6 atoms): 1 s on 4 vCPUs (AMD EPYC).", "phonopy, phonon density of states from given force constants (6 atoms): 1 s on 4 vCPUs (AMD EPYC).", "phonopy, phonon dispersion from given force constants (6 atoms): 1 s on 4 vCPUs (AMD EPYC).", "Together these used 4.4 vCPU-hours."]}}